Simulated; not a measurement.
{"formula": "Y2GeO4(CO3)", "space_group": "P-1", "property": "spin–orbit splittings at the band edges", "method": {"name": "r²SCAN with spin–orbit coupling", "program": "dft", "known_error": "In our tests on 11 semiconductors with no atom heavier than tellurium, r²SCAN's split-off energies were typically 5% under the measured ones (in Carrier and Wei, arXiv:cond-mat/0403409), while its gaps are usually too narrow, and its spin splittings have had only one test against measurement (Sakano et al., arXiv:1205.3005)."}, "notes": ["The bands, and so the gap, were made self-consistent with spin–orbit coupling, with no atom moved.", "The crystal has an inversion, which with time reversal keeps every level twofold, so no band's spins are split.", "The remaining notes are on the crystal's structure and ground state.", "The gap in r²SCAN is typically 20 to 30% too narrow, by our tests."], "values": {"r²SCAN_gap_without_the_coupling_eV": 5.02, "r²SCAN_gap_with_the_coupling_eV": 5.02, "valence_top_at": "Γ", "conduction_bottom_at": "Γ", "valence_spin_splitting_meV": 0, "valence_spin_splitting_coefficient_α_eV_Å": 0, "conduction_spin_splitting_meV": 0, "conduction_spin_splitting_coefficient_α_eV_Å": 0}, "structure": {"cell": {"a": 6.566, "b": 6.703, "c": 6.729, "alpha": 96.78, "beta": 116, "gamma": 92.9}, "sites": [["Y", "2i", 0.2474, 0.3273, 0.3186], ["Y", "2i", 0.2508, 0.0862, 0.8001], ["Ge", "2i", 0.2368, 0.8376, 0.2547], ["C", "2i", 0.3041, 0.5878, 0.7693], ["O", "2i", 0.039, 0.2477, 0.9514], ["O", "2i", 0.1578, 0.712, 0.7543], ["O", "2i", 0.163, 0.0242, 0.4166], ["O", "2i", 0.234, 0.402, 0.669], ["O", "2i", 0.3744, 0.6569, 0.4118], ["O", "2i", 0.3974, 0.9769, 0.1586], ["O", "2i", 0.4821, 0.354, 0.1228]], "relaxed_in": "r²SCAN", "starting_structure": "a guess, made by putting other elements into another crystal's structure, and relaxing or resizing it with learned potentials"}, "ground_state": {"method": "r²SCAN", "program": "dft", "energy_above_hull_meV_per_atom": 0, "magnetic_order": "none"}, "notes_on_the_results": {"notes": ["Without the coupling, neither edge is a threefold level that lies clear of the other bands, so no split-off energy is given."]}, "run_times": {"this_property": ["r²SCAN+SOC single point with band energies (22 atoms, 48 k-points, with a search for the band edges over many further k-points): 19 s on 16 vCPUs (AMD EPYC)."]}}